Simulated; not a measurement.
{"formula": "Al2Np2O5", "space_group": "P4/mmm", "property": "band gap", "method": {"name": "HSE06, without phonons or spin–orbit coupling", "program": "dft", "known_error": "We have no test on such magnets, and in our tests on four magnetic dioxides of actinides HSE06 missed the measured gap by 0.3 eV on average."}, "notes": ["Whether the gap is direct is judged in the zone of the magnetic cell, which is twice as large as the crystal's primitive cell and folds its bands.", "Spin–orbit coupling, which is left out, splits a partly filled f shell, and may change this gap markedly.", "The remaining notes are on the crystal's structure and ground state.", "A partly filled 5f shell has several states in r²SCAN, and a calculation can end in one that is up to 0.1 eV per atom above the lowest, with another gap and another ranking of the magnetic orders.", "The ground state's moments on neptunium are the spins alone, without the orbital moments that spin–orbit coupling brings. The real moments on neptunium, and their order, may be quite different, or they may vanish.", "r²SCAN puts the filled 5f levels of neptunium too high and the empty ones too low, so the real gap may be much wider than r²SCAN's, as it was by 1.5 to 2 eV in our tests of three dioxides.", "r²SCAN can choose the wrong magnetic order, or give one to a crystal that really has none."], "caution": "The crystal's structure or ground state is in some doubt; see the notes after the results.", "values": {"band_gap_eV": 1.74, "gap_type": "indirect", "least_direct_gap_eV": 1.82, "band_gap_with_spin_orbit_eV": null}, "structure": {"cell": {"a": 3.746, "c": 7.359}, "sites": [["Al", "2g", 0, 0, 0.2565], ["Np", "1c", 0.5, 0.5, 0], ["Np", "1d", 0.5, 0.5, 0.5], ["O", "1a", 0, 0, 0], ["O", "4i", 0, 0.5, 0.2529]], "relaxed_in": "r²SCAN", "starting_structure": "a calculated one from the Open Quantum Materials Database"}, "ground_state": {"method": "r²SCAN", "program": "dft", "energy_above_hull_meV_per_atom": 109, "band_gap_eV": 1.22, "band_gap_with_spin_orbit_eV": 1.09, "magnetic_order": "antiferromagnetic"}, "notes_on_the_results": {"notes": ["HSE06 with spin–orbit coupling isn't set up here for magnets. The change that the coupling makes in r²SCAN would leave a gap of 1.60 eV, but what it does to this partly filled shell there needn't hold in HSE06.", "The remaining notes are on the crystal's structure and ground state.", "In its magnetic order, a distortion strains the crystal by up to 0.4% and shifts atoms by up to 0.02 Å, which is averaged out in the structure that is given."]}, "run_times": {"this_property": ["HSE06 single point with band energies, 2 runs (18 atoms, 32 k-points, bands at 4 k-points, spin-polarised): 4.1 to 5.3 min each on 16 vCPUs (Intel Xeon).", "PBEsol+U single point, 2 runs (18 atoms, 12 k-points, spin-polarised): 17 to 19 s each on 4 vCPUs (Intel Xeon).", "PBEsol+U search for the lowest filling of the orbitals (18 atoms, 12 k-points, spin-polarised, light settings): 50 s on 4 vCPUs (Intel Xeon).", "Together these used 2.6 vCPU-hours."]}}